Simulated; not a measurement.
{"material": "A free film of polar orthorhombic (Pca2₁) ZrO2 with (111) faces, 6 layers of cations thick, in a 1×2 cell, at its crystal's own lattice, with 2 × (OH⁻ added on the polarisation's positive face and H⁺ added on its negative one) in the cell", "series": ["A free film of a compound in the phase polar orthorhombic (Pca2₁) with (111) faces, 6 layers of cations thick, in a 1×2 cell, at its crystal's own lattice, with 2 × (OH⁻ added on the polarisation's positive face and H⁺ added on its negative one) in the cell. What changes is the compound."], "method": "Plane-wave PAW DFT in VASP 6.6.1, with static nuclei and a 600 eV cutoff, on a neutral periodic film of Zr48O98H4 with 14 Å of vacuum and a dipole correction. It was cut from the crystal's r²SCAN+rVV10 structure (indexed on a cell of 5.273, 5.062 and 5.085 Å at 90.0°, 90.0° and 90.0°), with a face of 7.175 × 14.619 Å at 60.8°. Energies are on a 1×1 k-mesh that is shifted off Γ. Levels are on a 2×1 one with Γ, which can miss a band's edge, and so are HSE06's energies, as differences from r²SCAN+rVV10's. One-shot HSE06 is HSE06's energy and levels on r²SCAN+rVV10's orbitals, without self-consistency. There is no vibrational energy, substrate or electrode. The learned potential PET-MAD, with an electrostatic term of ours, relaxed 882 arrangements of a face on 1 cut of the crystal, with the inside held, and then 48 whole films. It also relaxed 1 start made from the forms that like films take at another thickness or strain, in a smaller cell or in a like compound. With steps from PET-MAD, r²SCAN+rVV10 relaxed 3 structures, and this is the lowest that keeps the phase. The others ended +0.03 and +0.09 eV from it. No larger cell was searched, and no other phase unless this film or a like one fell into it. Its cations were cut only as they can be in the face's smallest cell. Every atom was free, with no symmetry. The other functionals' values are single points on that structure and on its crystal's. By our own marks, a film keeps its phase if at most a twentieth of its middle layers' bonds break, as few are new, and as vectors they lie within 0.35 Å of the crystal's on average. A bond that moves by over 1.2 Å counts as broken.", "known_errors": ["We have no measured energy for this sort of ending.", "The crystals' ionisation energies in HSE06, one-shot or self-consistent, against 9 from photoemission on oxides and GaN: 7% off on average (our mark is 10%), and 3 are too large in size; the changes between them are 71% off (mark 50%), and 24 of 27 go the right way. This missed our marks.", "A search with twice the effort, from another seed, found a lower form, by over 0.02 J/m², in 3 of 34 films with an ending or moved ions that keep their phase. The largest gain was 0.09 J/m², or 8% of their mean surface energy.", "The records give the forms so found, but a film with no such start may have missed as much.", "With hydrogen on the faces, the levels depend on which of several nearly tied arrangements is lowest. In 33 of our first 94 watered films with several forms, those within 0.1 eV of each other differed by over 0.5 eV in the vacuum's step, and by up to 1.9 eV, or 30% of an ionisation energy.", "In PBEsol, Quantum ESPRESSO's energies for each area differ from VASP's by 1.1% on average, in 82 of our bare films.", "On average over the 319 of our bare ZrO2 films that had both, one-shot HSE06 differs from self-consistent HSE06 by 0.2% in the energy for each area, +0.05 eV (+0.6%) in the ionisation energy and +0.12 eV (+2.4%) in the gap."], "thickness_at_the_crystal's_density_nm": 1.78, "r²SCAN+rVV10_phase": "Of the 162 bonds that its middle has as cut, it has broken 0, and it has made 0 new. As vectors they lie 0.03 Å from the crystal's. The coordination there is 6.8. So it keeps its phase.", "energies": {"about": "The film's energy over that of its crystal and the gases, for the area of its two faces, so it's their mean. The cell takes up 2 H2O, as free molecules at 0 K.", "surface_energy_J_per_m2": {"r²SCAN+rVV10": 1.166, "r²SCAN": 0.963, "PBEsol": 0.929, "LDA": 1.094, "one-shot HSE06": 0.911, "spread_as_percent_of_the_main_value": 22}, "the_compound's_usual_phase": "monoclinic (P2₁/c)", "the_film's_energy_over_that_phase's_crystal_and_the_gases_meV_per_cation": {"r²SCAN+rVV10": 312.2, "r²SCAN": 279.2, "PBEsol": 273.5, "LDA": 300.5, "one-shot HSE06": 279.3}, "its_own_crystal's_part_of_that_meV_per_cation": {"r²SCAN+rVV10": 34.8, "r²SCAN": 50.0, "PBEsol": 52.3, "LDA": 40.1, "one-shot HSE06": 62.4}, "energy_of_the_change_from_the_bare_film_eV": {"for": "each pair of charges", "r²SCAN+rVV10": -2.589, "r²SCAN": -2.353, "PBEsol": -2.226, "LDA": -2.689, "one-shot HSE06": -2.051, "methods_agree_on_the_sign": "yes"}}, "r²SCAN+rVV10_stress": {"about": "The film's stress beyond its crystal's, as the mean of its two faces. It's positive where a face would shrink, and x is along the cell's first axis.", "surface_stress_N_per_m": {"xx": 4.54, "yy": 3.16, "xy": -0.35}}, "r²SCAN+rVV10_polarisation": {"the_crystal's_bound_charge_by_formal_charges": "1.82 e on each face of the cell (32 μC/cm²), positive on the bottom", "opposite_charge_of_the_moved_ions_e": 2, "cations'_mean_shift_against_the_anions_along_x_y_and_the_normal_A": {"in_the_crystal": [0.205, -0.115, -0.169], "in_the_film's_middle": [0.206, -0.119, -0.182]}, "about_that_shift": "The film's is the crystal's, plus the mean change in each middle cation's offset from the centre of the 8 anions that are its nearest in the unstrained crystal.", "that_shift_in_the_middle_along_the_crystal's_as_percent_of_it": 104}, "levels_eV": {"the_top's_vacuum_over_the_bottom's": {"r²SCAN+rVV10": -0.26, "r²SCAN": -0.26, "PBEsol": -0.23, "LDA": -0.22}, "about_the_edges": "Against the vacuum beside each face. The film's own edges are its last filled and first empty levels, wherever in the film they lie. The crystal's edges are those of the bulk, placed by the mean potential at the middle layers' cations, so they leave out surface states and confinement.", "the_film's_own_edges": {"r²SCAN+rVV10": {"top": {"ionisation_energy": 6.24, "electron_affinity": 2.04}, "bottom": {"ionisation_energy": 6.5, "electron_affinity": 2.3}, "gap": 4.2}, "one-shot HSE06": {"top": {"ionisation_energy": 6.98, "electron_affinity": 1.58}, "bottom": {"ionisation_energy": 7.24, "electron_affinity": 1.84}, "gap": 5.4}}, "the_crystal's_edges": {"r²SCAN+rVV10": {"top": {"ionisation_energy": 6.45, "electron_affinity": 2.06}, "bottom": {"ionisation_energy": 6.71, "electron_affinity": 2.32}, "gap": 4.39}, "one-shot HSE06": {"top": {"ionisation_energy": 7.19, "electron_affinity": 1.58}, "bottom": {"ionisation_energy": 7.45, "electron_affinity": 1.84}, "gap": 5.61}}, "change_in_the_crystal's_ionisation_energy_from_the_bare_film_as_the_faces'_mean": {"r²SCAN+rVV10": -0.86, "one-shot HSE06": -0.86, "methods_agree_on_the_sign": "yes"}}, "r²SCAN+rVV10_structure": {"about": "Coordinations are Hoppe's effective ones, with their weighted bond lengths. An anion's charge is Bader's, with its hydrogens'. A face's anions are those down to 1.2 Å under its outer layer of cations.", "space_group_within_0.05_A": "P1", "its_cut_leaves_two_like_faces": false, "the_crystal": {"coordination": 6.8, "bond_A": 2.148, "bader_charge_e": 2.68, "anions": ["8 O on 3 cations at 2.12 Å, -1.33 e", "8 O on 4 cations at 2.19 Å, -1.35 e"]}, "layers_of_cations_from_the_top": {"coordination": [5.8, 6.7, 6.8, 6.8, 6.7, 6.1], "bond_A": [2.125, 2.147, 2.148, 2.149, 2.148, 2.152], "bader_charge_e": [2.65, 2.68, 2.68, 2.68, 2.68, 2.66]}, "spacings_between_them_A": [2.954, 2.971, 2.964, 2.961, 2.956], "their_changes_from_the_crystal's_percent": [-0.4, 0.2, -0.1, -0.2, -0.3], "each_face's_anions_and_any_foreign_ones_inside": {"top": ["2 O on 2 cations at 2.01 Å, -1.28 e", "8 O on 3 cations at 2.16 Å, -1.34 e", "4 O on 4 cations at 2.19 Å, -1.34 e", "2 OH on 2 cations at 2.22 Å, -0.71 e"], "bottom": ["2 O on 2 cations at 2.03 Å, -1.29 e", "8 O on 3 cations at 2.19 Å, -1.33 e", "4 O on 4 cations at 2.19 Å, -1.35 e", "2 OH on 2 cations at 2.25 Å, -0.70 e"]}, "cell_A": [[7.175, 0.0, 0.0], [7.143, 12.756, 0.0], [0.0, 0.0, 33.0]], "fractional_positions": {"H": "0.6326 0.3091 0.7884; 0.6325 0.8092 0.7883; 0.9023 0.2992 0.2123; 0.3814 0.9078 0.2116", "O": "0.5862 0.2865 0.7650; 0.5861 0.7865 0.7650; 0.0768 0.1388 0.7534; 0.0768 0.6388 0.7534; 0.6470 0.0877 0.7462; 0.6470 0.5877 0.7462; 0.1310 0.3253 0.7456; 0.1311 0.8252 0.7456; 0.4831 0.4756 0.7324; 0.4830 0.9756 0.7323; 0.0080 0.9995 0.7081; 0.0080 0.4995 0.7081; 0.4706 0.2502 0.6980; 0.4706 0.7502 0.6980; 0.8492 0.2916 0.6969; 0.8492 0.7917 0.6969; 0.2719 0.1329 0.6731; 0.2718 0.6329 0.6730; 0.7382 0.9804 0.6631; 0.7384 0.4803 0.6631; 0.3255 0.4298 0.6597; 0.3253 0.9299 0.6596; 0.8125 0.1535 0.6566; 0.8126 0.6536 0.6565; 0.1416 0.8259 0.6404; 0.1416 0.3258 0.6404; 0.6685 0.3376 0.6184; 0.6683 0.8377 0.6184; 0.1330 0.0892 0.6088; 0.1333 0.5891 0.6088; 0.5174 0.6321 0.6065; 0.5172 0.1322 0.6064; 0.9248 0.9748 0.5823; 0.9254 0.4748 0.5823; 0.3912 0.3268 0.5743; 0.3909 0.8268 0.5742; 0.9865 0.7710 0.5704; 0.9866 0.2711 0.5703; 0.4735 0.4960 0.5664; 0.4728 0.9961 0.5663; 0.8010 0.1675 0.5507; 0.8013 0.6675 0.5507; 0.3297 0.1792 0.5285; 0.3299 0.6789 0.5285; 0.7920 0.4289 0.5184; 0.7918 0.9288 0.5183; 0.1712 0.9761 0.5166; 0.1735 0.4759 0.5166; 0.5824 0.3154 0.4929; 0.5826 0.8158 0.4929; 0.0490 0.1699 0.4845; 0.0488 0.6708 0.4845; 0.6481 0.1119 0.4805; 0.6487 0.6119 0.4805; 0.1345 0.3376 0.4765; 0.1330 0.8377 0.4764; 0.4589 0.0098 0.4620; 0.4609 0.5096 0.4609; 0.9918 0.5217 0.4390; 0.9882 0.0212 0.4383; 0.4530 0.7695 0.4289; 0.4531 0.2693 0.4281; 0.8296 0.3185 0.4270; 0.8246 0.8191 0.4259; 0.2400 0.1551 0.4032; 0.2410 0.6576 0.4027; 0.7094 0.5141 0.3953; 0.7005 0.0138 0.3952; 0.3117 0.9531 0.3911; 0.3138 0.4528 0.3909; 0.7926 0.1797 0.3863; 0.7946 0.6804 0.3859; 0.1158 0.8517 0.3750; 0.1217 0.3520 0.3731; 0.6544 0.3655 0.3489; 0.6481 0.8623 0.3455; 0.1144 0.6114 0.3381; 0.1065 0.1114 0.3375; 0.4743 0.1611 0.3365; 0.4912 0.6610 0.3359; 0.8737 0.9959 0.3169; 0.8990 0.5046 0.3145; 0.3353 0.8640 0.3099; 0.3588 0.3632 0.3067; 0.9771 0.2973 0.3045; 0.9793 0.7909 0.3001; 0.4572 0.5200 0.2978; 0.4372 0.0250 0.2942; 0.7394 0.2052 0.2899; 0.7760 0.6964 0.2713; 0.3086 0.2101 0.2556; 0.3102 0.6940 0.2538; 0.0382 0.0336 0.2517; 0.7767 0.4588 0.2499; 0.7690 0.9450 0.2487; 0.1508 0.5009 0.2469; 0.4147 0.8641 0.2353; 0.8631 0.2625 0.2318", "Zr": "0.3179 0.1570 0.7308; 0.3178 0.6570 0.7308; 0.3240 0.3938 0.7238; 0.3239 0.8938 0.7237; 0.8123 0.1649 0.7235; 0.8123 0.6650 0.7234; 0.8113 0.4300 0.7220; 0.8113 0.9300 0.7220; 0.0026 0.4956 0.6391; 0.0024 0.9957 0.6390; 0.9871 0.2404 0.6380; 0.9870 0.7405 0.6380; 0.4831 0.2635 0.6343; 0.4829 0.7637 0.6343; 0.4696 0.5097 0.6306; 0.4694 0.0098 0.6306; 0.6631 0.3350 0.5500; 0.6629 0.8352 0.5499; 0.6516 0.5800 0.5465; 0.6516 0.0797 0.5464; 0.1404 0.6073 0.5443; 0.1402 0.1075 0.5443; 0.1311 0.3509 0.5412; 0.1301 0.8509 0.5411; 0.3229 0.6770 0.4600; 0.3234 0.1766 0.4599; 0.3106 0.9220 0.4572; 0.3139 0.4204 0.4569; 0.8029 0.4486 0.4547; 0.8002 0.9481 0.4541; 0.7893 0.1926 0.4511; 0.7904 0.6933 0.4510; 0.9878 0.5181 0.3711; 0.9808 0.0180 0.3704; 0.9762 0.2624 0.3682; 0.9707 0.7648 0.3660; 0.4573 0.7911 0.3655; 0.4654 0.2895 0.3633; 0.4534 0.5346 0.3625; 0.4471 0.0342 0.3603; 0.6616 0.3611 0.2827; 0.6404 0.8641 0.2793; 0.6280 0.1017 0.2783; 0.6221 0.6061 0.2771; 0.1305 0.6274 0.2762; 0.0991 0.1435 0.2747; 0.1086 0.3857 0.2723; 0.1094 0.8859 0.2699"}}, "run_times": ["a crystal's r²SCAN+rVV10 relaxation in VASP, with steps from PET-MAD, 2 runs (12 atoms): 274 to 1,361 s each on 16 vCPUs (AMD EPYC).", "a search of the faces with the learned potential PET-MAD, 5 runs (72 to 150 atoms): 209 to 1,429 s each on 16 vCPUs (AMD EPYC, Intel Xeon).", "a film's r²SCAN+rVV10 relaxation in VASP, with steps from PET-MAD, 3 runs (150 atoms): 1,282 to 2,303 s each on 32 vCPUs (AMD EPYC, Intel Xeon).", "relaxations with the learned potential PET-MAD, 3 runs (72 to 150 atoms): 57 to 75 s each on 8 vCPUs (AMD EPYC).", "a film's single points in VASP, in r²SCAN+rVV10, r²SCAN, PBEsol and the LDA, with Bader's charges by critic2 (150 atoms): 5,679 s on 32 vCPUs (Intel Xeon).", "a film's one-shot HSE06 single point in VASP, after one in r²SCAN+rVV10, 2 runs (72 to 150 atoms): 1,646 to 6,286 s each on 32 vCPUs (AMD EPYC).", "a crystal's single points in VASP, in r²SCAN+rVV10, r²SCAN, PBEsol and the LDA, with Bader's charges by critic2, 2 runs (12 to 24 atoms): 209 to 554 s each on 8 vCPUs (AMD EPYC, Intel Xeon).", "a crystal's one-shot HSE06 single point in VASP, after one in r²SCAN+rVV10 (24 atoms): 256 s on 16 vCPUs (Intel Xeon).", "a crystal's single points in VASP, in r²SCAN+rVV10, r²SCAN, PBEsol and the LDA, with Bader's charges by critic2, 2 runs (12 atoms): 179 to 240 s each on 16 vCPUs (AMD EPYC).", "a crystal's one-shot HSE06 single point in VASP, after one in r²SCAN+rVV10, 3 runs (12 atoms): 171 to 297 s each on 8 vCPUs (AMD EPYC).", "a film's r²SCAN+rVV10 relaxation in VASP, with steps from PET-MAD, 3 runs (72 atoms): 1,015 to 1,510 s each on 16 vCPUs (AMD EPYC, Intel Xeon).", "a film's single points in VASP, in r²SCAN+rVV10, r²SCAN, PBEsol and the LDA, with Bader's charges by critic2 (72 atoms): 1,918 s on 16 vCPUs (Intel Xeon).", "a molecule's r²SCAN+rVV10 relaxation in VASP, and its single points in the other functionals (3 atoms): 457 s on 16 vCPUs (AMD EPYC)."]}